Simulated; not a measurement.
{"formula": "BaB4Se7", "space_group": "Pmn2_1", "property": "lattice thermal conductivity", "of": {"temperature_K": 300}, "method": {"name": "the phonons' Boltzmann equation with three-phonon, four-phonon and isotope scattering, and wave-like tunnelling between branches, on forces from r²SCAN", "program": "The DFT code, phono3py 4.13 and FourPhonon 1.3, with our own scripts for the force constants", "known_error": "In our test of r²SCAN near 300 K on 44 crystals that are bonded in three dimensions, it lay typically 13% above single crystals' measured values and 50% above polycrystals', and one in ten was off by a factor of 2."}, "notes": ["The crystal is taken as perfectly ordered, and any mixing of its elements on one kind of site, as in a solid solution, would usually lower the conductivity, and greatly if their masses differ widely.", "The conductivity is a mean over directions, for the perfect lattice as it is at 0 K, whether or not that survives to this temperature.", "The force constants were fitted to the forces in 70 randomly displaced supercells, with Born charges found by perturbation theory with r²SCAN.", "The strongest bonds set the cubic forces' share, which says little of a loosely held atom.", "The carriers' medians are weighted by the heat that each mode carries, and that of the free path needn't be the product of the other two. These medians follow whichever modes still carry the heat, so more scattering can raise them.", "Branches are counted from the lowest at each wavevector.", "The phonons' mesh has 243 wavevectors, and a listed mode's share of the heat is that of all its equivalent wavevectors together. The modes nearest Γ also stand for the longer waves that the mesh misses, so their shares, and those of the lowest frequencies, depend on the mesh.", "Tunnelling between branches is in the conductivity, and is left out of the shares of the heat and of the medians.", "An element's sites are numbered in the order in which the structure lists them.", "Wavevectors q are in the reciprocal axes of the conventional cell.", "The remaining notes are on the crystal's structure and ground state.", "The gap in r²SCAN is typically 20 to 30% too narrow, by our tests."], "structure": {"cell": {"a": 14.147, "b": 5.915, "c": 5.705}, "sites": [["Ba", "2a", 0, 0.1944, 0], ["B", "4b", 0.1241, 0.6718, 0.3965], ["B", "4b", 0.248, 0.1753, 0.4169], ["Se", "2a", 0, 0.8192, 0.5163], ["Se", "4b", 0.1251, 0.3377, 0.495], ["Se", "4b", 0.1255, 0.7111, 0.0368], ["Se", "4b", 0.2414, 0.84, 0.5375]], "relaxed_in": "r²SCAN", "starting_structure": "a calculated one from the Alexandria database"}, "values": {"conductivity_W_per_m_K": 3.5, "conductivity_by_axis_W_per_m_K": {"a": 2.6, "b": 3.7, "c": 4.1}, "isotopically_pure_conductivity_W_per_m_K": 3.7, "conductivity_in_100_nm_grains_W_per_m_K": 2.3, "conductivity_by_axis_within_one_100_nm_grain_W_per_m_K": {"a": 1.6, "b": 2.6, "c": 2.9}, "frequency_below_which_heat_is_carried_in_100_nm_grains_cm-1": {"50%": 79, "90%": 192}, "percent_of_heat_by_the_lowest_three_branches_in_100_nm_grains": 37, "lattice_thermal_diffusivity_mm2_per_s": 2.0, "isochoric_heat_capacity_MJ_per_m3_K": 1.71, "heat_carriers": {"median_free_path_nm": 32, "median_speed_km_per_s": 2.2, "median_lifetime_ps": 15, "percent_of_heat_capacity_that_carries_half_the_heat": 0.85}, "frequency_below_which_heat_is_carried_cm-1": {"50%": 44, "90%": 183}, "percent_of_heat_by_frequency_cm-1": {"0 to 20": 9, "20 to 40": 37, "40 to 60": 13, "60 to 80": 6, "80 to 100": 7, "100 to 120": 4, "120 to 140": 3, "140 to 160": 3, "160 to 180": 7, "180 to 200": 7, "over 200": 4}, "percent_of_heat_by_branch": {"1": 23, "2": 17, "3": 16, "4": 2, "5": 4, "6": 1, "7 to 72": 38}, "modes_that_carry_the_most_heat": [{"branch": 3, "at": "q = (1/3, 0, 0)", "equivalent_wavevectors": 2, "frequency_cm-1": 34, "speed_km_per_s": 4.1, "lifetime_ps": 48, "percent_of_heat": 4.0}, {"branch": 3, "at": "q = (0, 1/9, 0)", "equivalent_wavevectors": 2, "frequency_cm-1": 30, "speed_km_per_s": 4.6, "lifetime_ps": 45, "percent_of_heat": 3.3}, {"branch": 3, "at": "q = (0, 1/9, 1/9)", "equivalent_wavevectors": 4, "frequency_cm-1": 39, "speed_km_per_s": 4.0, "lifetime_ps": 28, "percent_of_heat": 2.9}, {"branch": 3, "at": "q = (0, 0, 1/9)", "equivalent_wavevectors": 2, "frequency_cm-1": 32, "speed_km_per_s": 4.7, "lifetime_ps": 36, "percent_of_heat": 2.9}, {"branch": 1, "at": "q = (1/3, 1/9, 1/9)", "equivalent_wavevectors": 8, "frequency_cm-1": 30, "speed_km_per_s": 2.3, "lifetime_ps": 40, "percent_of_heat": 2.8}, {"branch": 1, "at": "q = (0, 0, 1/9)", "equivalent_wavevectors": 2, "frequency_cm-1": 16, "speed_km_per_s": 2.4, "lifetime_ps": 130, "percent_of_heat": 2.7}, {"branch": 1, "at": "q = (0, 1/9, 0)", "equivalent_wavevectors": 2, "frequency_cm-1": 16, "speed_km_per_s": 2.5, "lifetime_ps": 120, "percent_of_heat": 2.6}, {"branch": 1, "at": "q = (1/3, 1/9, 0)", "equivalent_wavevectors": 4, "frequency_cm-1": 26, "speed_km_per_s": 2.4, "lifetime_ps": 52, "percent_of_heat": 2.3}], "heat_capacity_weighted_anharmonic_linewidth_percent_of_frequency": 0.85, "cubic_forces_at_classical_thermal_displacements_percent_of_harmonic": 15, "four_phonon_percent_of_heat_carrying_phonons_scattering": 7, "tunnelling_percent_of_conductivity": 5}, "ground_state": {"method": "r²SCAN", "program": "dft", "energy_above_hull_meV_per_atom": 21, "magnetic_order": "none"}, "notes_on_the_results": {"notes": ["The conductivity would be 9% higher without four-phonon scattering, and 1% lower in the relaxation-time approximation.", "Our own correction for the longest sound waves, which phono3py's mesh samples poorly, gives 15% of the conductivity.", "The grains' walls are taken to scatter every phonon. The conductivity in grains includes 0.19 W/(m K) of tunnelling, which was calculated again with the walls' scattering added to the modes' widths. The values by axis within one grain include tunnelling.", "Tunnelling isn't calculated again for the mean values without four-phonon scattering and with one isotope of each element, but is held at 0.19 W/(m K).", "By the fitted force constants, the lowest optical mode at Γ is 51 cm⁻¹, with 70% of its kinetic energy on Ba and 29% on Se (22% on Se3); and the lowest mode of the waves that double the cell, at q = (1/2, 0, 0), is 34 cm⁻¹, with 65% of its kinetic energy on Se (20% on Se3 and 20% on Se2) and 30% on Ba. Under 40 cm⁻¹ the fit can be off by tens of cm⁻¹, and can hide a weak instability. A mode can be low because its atoms are heavy, so these shares needn't show which atom is held most loosely.", "A separate calculation of its harmonic spectrum, by frozen waves, found no imaginary mode at its own wavevectors."]}, "run_times": {"this_property": ["Drawing of randomly displaced supercells: 2 s on 4 vCPUs (AMD EPYC).", "r²SCAN single point, 74 runs: from 8 s (72 atoms, 6 k-points) to 2.1 min (120 atoms, 2×2×2 k-mesh) on 16 vCPUs, summing to 48 min.", "r²SCAN DFPT permittivity and Born charges with their ground state (24 atoms, 32 k-points, further k-points of its own for the field's response): 3.2 min on 16 vCPUs (Intel Xeon).", "phono3py and FourPhonon, phonon Boltzmann transport with three-phonon scattering and randomly sampled four-phonon processes, after a fit of force constants to given forces (24 atoms, 243 three-phonon q-points): 7.8 min on 16 vCPUs (AMD EPYC).", "Together these used 16 vCPU-hours."]}}